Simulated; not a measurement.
{"formula": "Y2Pt2O7", "space_group": "Fd-3m", "property": "lattice thermal conductivity", "of": {"temperature_K": 600}, "method": {"name": "the phonons' Boltzmann equation with three-phonon, four-phonon and isotope scattering, and wave-like tunnelling between branches, on forces from r²SCAN", "program": "The DFT code, phono3py 4.13 and FourPhonon 1.3, with our own scripts for the force constants", "known_error": "In our test of r²SCAN near 300 K on 44 crystals that are bonded in three dimensions, it lay typically 13% above single crystals' measured values and 50% above polycrystals', and one in ten was off by a factor of 2."}, "notes": ["The crystal is taken as perfectly ordered, and any mixing of its elements on one kind of site, as in a solid solution, would usually lower the conductivity, and greatly if their masses differ widely.", "The conductivity is a mean over directions, for the perfect lattice as it is at 0 K, whether or not that survives to this temperature.", "The force constants were fitted to the forces in 32 randomly displaced supercells, with Born charges found by perturbation theory with r²SCAN.", "The strongest bonds set the cubic forces' share, which says little of a loosely held atom.", "The carriers' medians are weighted by the heat that each mode carries, and that of the free path needn't be the product of the other two. These medians follow whichever modes still carry the heat, so more scattering can raise them.", "Branches are counted from the lowest at each wavevector.", "The phonons' mesh has 343 wavevectors, and a listed mode's share of the heat is that of all its equivalent wavevectors together. The modes nearest Γ also stand for the longer waves that the mesh misses, so their shares, and those of the lowest frequencies, depend on the mesh.", "Tunnelling between branches is in the conductivity, and is left out of the shares of the heat and of the medians.", "Wavevectors q are in the reciprocal axes of the conventional cell.", "The values leave out spin–orbit coupling.", "The remaining notes are on the crystal's structure and ground state.", "In our tests on compounds of Rh, Ir, Pd, Pt or Au with oxygen or a halogen, the gap in r²SCAN was typically 30 to 50% narrower than HSE06's, which may itself be too wide."], "values": {"conductivity_W_per_m_K": 9.4, "isotopically_pure_conductivity_W_per_m_K": 9.4, "conductivity_in_100_nm_grains_W_per_m_K": 5.2, "frequency_below_which_heat_is_carried_in_100_nm_grains_cm-1": {"50%": 81, "90%": 194}, "percent_of_heat_by_the_lowest_three_branches_in_100_nm_grains": 72, "lattice_thermal_diffusivity_mm2_per_s": 3.0, "isochoric_heat_capacity_MJ_per_m3_K": 3.18, "heat_carriers": {"median_free_path_nm": 80, "median_speed_km_per_s": 3.3, "median_lifetime_ps": 25, "percent_of_heat_capacity_that_carries_half_the_heat": 0.45}, "frequency_below_which_heat_is_carried_cm-1": {"50%": 54, "90%": 138}, "percent_of_heat_by_frequency_cm-1": {"0 to 40": 23, "40 to 60": 35, "60 to 80": 12, "80 to 100": 13, "100 to 120": 3, "120 to 140": 4, "140 to 160": 2, "160 to 180": 2, "180 to 200": 1, "over 200": 5}, "percent_of_heat_by_branch": {"1": 37, "2": 26, "3": 22, "4": 1, "5": 0, "6": 3, "7 to 66": 11}, "modes_that_carry_the_most_heat": [{"branch": 1, "at": "q = (1/7, 1/7, 1/7)", "equivalent_wavevectors": 8, "frequency_cm-1": 28, "speed_km_per_s": 3.4, "lifetime_ps": 110, "percent_of_heat": 9.2}, {"branch": 2, "at": "q = (1/7, 1/7, 1/7)", "equivalent_wavevectors": 8, "frequency_cm-1": 28, "speed_km_per_s": 3.4, "lifetime_ps": 110, "percent_of_heat": 9.2}, {"branch": 3, "at": "q = (1/7, 1/7, 1/7)", "equivalent_wavevectors": 8, "frequency_cm-1": 52, "speed_km_per_s": 6.3, "lifetime_ps": 27, "percent_of_heat": 7.9}, {"branch": 1, "at": "q = (2/7, 2/7, 0)", "equivalent_wavevectors": 12, "frequency_cm-1": 43, "speed_km_per_s": 3.2, "lifetime_ps": 84, "percent_of_heat": 7.5}, {"branch": 3, "at": "q = (2/7, 0, 0)", "equivalent_wavevectors": 6, "frequency_cm-1": 58, "speed_km_per_s": 6.0, "lifetime_ps": 27, "percent_of_heat": 5.3}, {"branch": 1, "at": "q = (3/7, 1/7, 1/7)", "equivalent_wavevectors": 24, "frequency_cm-1": 53, "speed_km_per_s": 3.3, "lifetime_ps": 27, "percent_of_heat": 4.7}, {"branch": 2, "at": "q = (3/7, 1/7, 1/7)", "equivalent_wavevectors": 24, "frequency_cm-1": 54, "speed_km_per_s": 3.3, "lifetime_ps": 21, "percent_of_heat": 3.7}, {"branch": 3, "at": "q = (3/7, 1/7, 1/7)", "equivalent_wavevectors": 24, "frequency_cm-1": 95, "speed_km_per_s": 5.6, "lifetime_ps": 7.1, "percent_of_heat": 3.6}], "heat_capacity_weighted_anharmonic_linewidth_percent_of_frequency": 2.9, "cubic_forces_at_classical_thermal_displacements_percent_of_harmonic": 17, "four_phonon_percent_of_heat_carrying_phonons_scattering": 7, "tunnelling_percent_of_conductivity": 6}, "structure": {"origin_choice": 2, "cell": {"a": 10.185}, "sites": [["Y", "16c", 0, 0, 0], ["Pt", "16d", 0.5, 0.5, 0.5], ["O", "8a", 0.125, 0.125, 0.125], ["O", "48f", 0.4102, 0.125, 0.125]], "relaxed_in": "r²SCAN", "starting_structure": "a calculated one from the Materials Project"}, "ground_state": {"method": "r²SCAN", "program": "dft", "energy_above_hull_meV_per_atom": 0, "magnetic_order": "none"}, "notes_on_the_results": {"notes": ["The conductivity would be 8% higher without four-phonon scattering, and unchanged in the relaxation-time approximation.", "Our own correction for the longest sound waves, which phono3py's mesh samples poorly, gives 17% of the conductivity.", "The grains' walls are taken to scatter every phonon. The conductivity in grains includes 0.60 W/(m K) of tunnelling, which was calculated again with the walls' scattering added to the modes' widths.", "Tunnelling isn't calculated again for the mean values without four-phonon scattering and with one isotope of each element, but is held at 0.60 W/(m K).", "By the fitted force constants, the lowest optical mode at Γ is 106 cm⁻¹, with 95% of its kinetic energy on Y; and the lowest mode of the waves that double the cell, at L, is 87 cm⁻¹, moving the atoms mostly across the wavevector, with 58% of its kinetic energy on Y, 29% on Pt and 13% on O. A mode can be low because its atoms are heavy, so these shares needn't show which atom is held most loosely.", "A separate calculation of its harmonic spectrum, by frozen waves, found no imaginary mode at its own wavevectors."]}, "run_times": {"this_property": ["Drawing of randomly displaced supercells: 2 s on 4 vCPUs (AMD EPYC).", "r²SCAN single point, 36 runs: from 15 s (66 atoms, 9 k-points) to 60 s (110 atoms, 12 k-points) on 16 vCPUs, summing to 19 min.", "r²SCAN DFPT permittivity and Born charges with their ground state (22 atoms, 4×4×4 k-mesh, further k-points of its own for the field's response): 12 s on 16 vCPUs (AMD EPYC).", "phono3py and FourPhonon, phonon Boltzmann transport with three-phonon scattering and randomly sampled four-phonon processes, after a fit of force constants to given forces (22 atoms, 343 three-phonon q-points): 74 s on 16 vCPUs (Intel Xeon).", "Together these used 5.4 vCPU-hours."]}}